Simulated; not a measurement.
{"formula": "Ag2FeO4", "space_group": "Fddd", "property": "magnetic moments under pressure", "method": {"name": "r²SCAN+U (U = 2.5 eV on Fe), from cells of slightly less and more volume with the shape and atoms relaxed, at 0 K", "program": "dft", "known_error": "In our tests of r²SCAN on three strongly magnetic metals, the net moment's fall with pressure was within 12% of the measured one in two of them, but three times too small in YFe₂, and in 29 crystals whose d ln m/d ln V was 1 or more, another meta-GGA found no magnetic order in half, and typically differed by a factor of two in the rest."}, "notes": ["The remaining notes are on the crystal's structure and ground state.", "r²SCAN+U can choose the wrong magnetic order, or give one to a crystal that really has none."], "caution": "The crystal's structure or ground state is in some doubt; see the notes after the results.", "structure": {"origin_choice": 2, "cell": {"a": 6.029, "b": 10.735, "c": 11.449}, "sites": [["Ag", "16f", 0.125, 0.4853, 0.125], ["Fe", "8a", 0.125, 0.125, 0.125], ["O", "32h", 0.0547, 0.2591, 0.4504]], "relaxed_in": "r²SCAN+U (U = 2.5 eV on Fe)", "starting_structure": "a calculated one from the Open Quantum Materials Database"}, "values": {"log_moment_slope_with_log_volume": 0.09, "hydrostatic_bulk_modulus_GPa": 76.3}, "ground_state": {"method": "r²SCAN+U", "program": "dft", "energy_above_hull_meV_per_atom": 156, "magnetic_order": "ferromagnetic"}, "notes_on_the_results": {"notes": ["With 2% less and more volume (steps of 0.02 in ln V), and the shape and atoms relaxed, in the same magnetic order, the pressure changes by +1.64 and −1.41 GPa, which is a bulk modulus of 76.3 GPa. Each 1% of volume changes a by 0.21%, b by 0.71% and c by 0.08%.", "The integral of the spin density's size, which is 0.70 μB per atom, changes by −0.21% when squeezed and by +0.16% when stretched, so d ln m/d ln V is 0.09. The net moment doesn't change.", "The remaining notes are on the crystal's structure and ground state.", "The crystal comes out as a metal with its U, which suits insulators: a U favours moments, and an order of charges or orbitals that would open a gap can be missed."]}, "run_times": {"this_property": ["r²SCAN+U relaxation in a fixed cell, 6 runs (14 atoms, 8×8×8 k-mesh, spin-polarised): from 16 s (2 steps) to 69 s (4 steps) on 16 vCPUs, summing to 4.5 min."]}}